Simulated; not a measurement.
{"material": "amorphous Hf₄₃Al₃₁Y₁₅La₁₁ oxynitride with 24% N", "family": "amorphous high-κ oxides", "design": {"base": "Hf", "second": "Y", "second_percent": 15, "third": "Al", "third_percent": 31, "fourth": "La", "fourth_percent": 11, "nitrogen": 24}, "nominal_atomic_percent": {"Al": 12.25, "Hf": 16.99, "La": 4.35, "N": 14.52, "O": 45.98, "Y": 5.93}, "method": "The learned potential PET-MAD-S 1.6 cooled 6 melts of about 100 atoms (starting temperature 4200 to 4500 K) at 93 to 98 K/ps, with its pressure corrected to DFT's, to 45% of their starting temperature, and then to 300 K in a few ps. r²SCAN+rVV10 then relaxed each glass's atoms and volume at 0 K. Springs kept the hot anions from pairing. So fast a quench leaves more disorder than a real glass has, and the composition may really crystallise or unmix. VASP then calculated the cells in r²SCAN+rVV10 at one k-point, without spin. A cell counts as relaxed if no force is over 0.15 eV/Å. A learned potential proposes how the ions follow a strain or a field, and directions in which it slides are pinned. That can leave one cell's modulus a fifth too high. The moduli are Voigt's averages, an upper bound. Neighbours are counted within 1.32 times the cation's usual distance to its three nearest anions, and their means are over the cations. The mean bond length averages each kind of bond's median. The formation energy is from the elements' crystals and molecules, whose runs had their own cutoff and k-meshes, with no correction. The electrons' responses are plain r²SCAN's. The spectrum is of independent electrons on a finer mesh, with the empty bands raised by HSE06's shift. Tauc's line is fitted where α is 30,000 to 200,000 per cm, and no gap is given where it ends well below the cells' lowest transitions. The index is at 633 nm, from ε∞ in a finite field, with that spectrum's dispersion.", "check_against_measurements": {"summary": "Against measurements on dense films and bulk glasses of oxides and oxynitrides, this method's mean error, and its root-mean-square error in a change, were: density 1% low and 5% (45 cases); Young's modulus 18% low and 21% (29 cases); index 1% high and 3% (34 cases); dielectric constant κ 3% low and 37% (76 cases); Tauc gap 13% low and 23% (31 cases, and 1 with no value). Over amorphous materials of all sorts, they were 1% high and 2% for 50 bond lengths, and 1% high and 13% for 53 coordination numbers. No formation energy or thermal conductivity was compared.", "properties": {"density": {"bar": "met", "least_change_taken_as_resolved": "12%"}, "Young's modulus": {"bar": "missed, with an error in a change of 21% (23% among films), against a bar of 11% and 64% for predicting no change", "least_change_taken_as_resolved": "26%"}, "refractive index": {"bar": "missed, with an error in a change of 4.1% among films, against a bar of 3.5% and 19% for predicting no change", "least_change_taken_as_resolved": "7%"}, "dielectric constant κ": {"bar": "missed, with an error in a change of 37% (45% among films), against a bar of 15% and 90% for predicting no change", "least_change_taken_as_resolved": "57%"}, "Tauc gap": {"bar": "missed, with an error in a change of 23%, against a bar of 9% and 39% for predicting no change", "least_change_taken_as_resolved": "26%"}, "mean bond length": {"bar": "missed, with an error in a change of 2.7% among films, against a bar of 2% and 22% for predicting no change", "least_change_taken_as_resolved": "4%"}, "mean coordination number": {"bar": "missed, with an error in a change of 13% (15% among films), against a bar of 10% and 69% for predicting no change", "least_change_taken_as_resolved": "17%"}}}, "density_g_per_cm3": {"mean": 6.86, "standard_error": 0.059, "cells": 6}, "youngs_modulus_gpa": {"mean": 123.132, "standard_error": 4.143, "cells": 6}, "refractive_index": {"mean": 2.1, "standard_error": 0.008, "cells": 4}, "static_dielectric_constant": {"mean": 18.088, "standard_error": 0.58, "cells": 4}, "tauc_gap_ev": {"mean": 4.002, "standard_error": 0.068, "cells": 4}, "mean_coordination": {"mean": 5.502, "standard_error": 0.041, "cells": 6}, "mean_bond_length_angstrom": {"mean": 2.134, "standard_error": 0.007, "cells": 6}, "formation_energy_ev_per_atom": {"mean": -3.077, "standard_error": 0.01, "cells": 6}, "reuss_lower_bound_on_youngs_modulus_gpa": 105.118, "neighbours": {"Al": {"N": {"number": 1.123, "median_distance_angstrom": 1.863}, "O": {"number": 3.137, "median_distance_angstrom": 1.789}}, "Hf": {"N": {"number": 1.902, "median_distance_angstrom": 2.12}, "O": {"number": 3.863, "median_distance_angstrom": 2.113}}, "La": {"N": {"number": 0.962, "median_distance_angstrom": 2.619}, "O": {"number": 5.808, "median_distance_angstrom": 2.494}}, "N": {"Al": {"number": 0.943, "median_distance_angstrom": 1.863}, "Hf": {"number": 2.23, "median_distance_angstrom": 2.12}, "La": {"number": 0.287, "median_distance_angstrom": 2.619}, "Y": {"number": 0.529, "median_distance_angstrom": 2.435}}, "O": {"Al": {"number": 0.83, "median_distance_angstrom": 1.789}, "Hf": {"number": 1.428, "median_distance_angstrom": 2.113}, "La": {"number": 0.547, "median_distance_angstrom": 2.494}, "Y": {"number": 0.663, "median_distance_angstrom": 2.308}}, "Y": {"N": {"number": 1.278, "median_distance_angstrom": 2.435}, "O": {"number": 5.083, "median_distance_angstrom": 2.308}}}, "spectrum": {"note": "Near and below the gap it includes the defect states that so fast a quench leaves.", "photon_energy_ev": [3.0, 3.5, 4.0, 4.5, 5.0, 5.5, 6.0, 6.5, 7.0], "epsilon_2": [0.0, 0.0, 0.022, 0.313, 0.942, 1.876, 2.686, 3.378, 4.027]}, "notes_on_the_results": {"remarks": ["HSE06's highest filled and lowest empty levels at Γ, which may be a defect's, lie 4.07, 3.90, 4.03, 4.00 eV apart in the cells. It puts the six levels on each side of the gap 0.89 eV further apart, on average, than r²SCAN does.", "Tauc's line is fitted to the cells' mean r²SCAN spectrum of independent electrons, raised by that much, where α is 30,000 to 200,000 cm⁻¹. α first reaches 10,000 cm⁻¹ at 4.25 eV and 100,000 cm⁻¹ at 5.05 eV.", "The cells' own indices are 2.104, 2.120, 2.083, 2.093, and those cells' mean density is 6.786 g/cm³."]}, "run_times": ["melt and quench on the learned potential PET-MAD-S 1.6 (with VASP's single points, to correct its pressure), 6 runs (99 to 101 atoms): 4,751 to 6,464 s each on 4 vCPUs (AMD EPYC, Intel Xeon).", "r²SCAN+rVV10 relaxation in VASP, 6 runs (99 to 101 atoms): 251 to 2,061 s each on 16 vCPUs (AMD EPYC).", "r²SCAN response to a field in VASP, 4 runs (99 to 101 atoms): 1,071 to 5,526 s each on 16 vCPUs (AMD EPYC).", "r²SCAN+rVV10 force constants in VASP, 4 runs (99 to 101 atoms): 692 to 1,296 s each on 16 vCPUs (AMD EPYC, Intel Xeon).", "r²SCAN+rVV10 elastic constants in VASP, 6 runs (99 to 101 atoms): 993 to 2,431 s each on 16 vCPUs (AMD EPYC, Intel Xeon).", "HSE06 levels in VASP, 4 runs (99 to 101 atoms): 151 to 395 s each on 16 vCPUs (AMD EPYC, Intel Xeon).", "r²SCAN optical spectrum in VASP, 4 runs (99 to 101 atoms): 723 to 1,017 s each on 16 vCPUs (AMD EPYC, Intel Xeon)."]}